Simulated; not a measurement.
{"formula": "LiTa3O8", "space_group": "C2/c", "property": "point defect", "of": {"defect": "interstitial O"}, "method": {"name": "r²SCAN supercell at one k-point, searched from several starting structures in PBEsol, relaxed in VASP, given its energies by single points in our DFT code, corrected for its size, and set against HSE06's band edges, with VASP's changes of energy in a larger supercell of 192 atoms", "program": "VASP 6.6.1 for the supercells' structures, with our DFT code for their energies, our DFT code for the band edges and the permittivity, and pydefect 0.10.1 for the correction", "known_error": "This sort of defect wasn't checked systematically, but donors' levels deeper than 0.1 eV were 0.4 eV from measured ones on average, and anion vacancies' 0.6 eV; formation energies were 0.5 eV off for Schottky and Frenkel pairs, nearly all in halides, and a like calculation of neutral oxygen vacancies was 0.8 eV off; those tests had no larger supercell. All those tests but the oxygen vacancies' had VASP's energies for the supercells, and not our DFT code's. The cells weren't relaxed again in our DFT code, which would usually change the energies only slightly. A capture's relaxation and emission peak are more sensitive to that."}, "notes": ["Charges from +4 to −2 were calculated, in a supercell of 96 atoms whose images lie 10.1 Å apart. There, at one mean-value k-point, away from Γ, VASP relaxed 64 defect structures with PBEsol, and then, with r²SCAN, the best at each charge that the defect held. A relaxation stops, often at its first step in the second functional, once it is predicted to gain under 4 meV more in the first or 8 meV in the second, and that gain is counted. One that runs out of steps may have up to 50 meV left. The size correction (after Kumagai and Oba) uses a static permittivity of 24 to 30 by axis.", "The remaining notes are on the crystal's structure and ground state.", "In a wide-gap oxide of Ti, V, Nb, Ta, Mo or W, the gap in r²SCAN is typically 0 to 15% below the measured edge of absorption, by our tests."], "caution": "Some of these results are doubtful; see the notes after them.", "structure": {"cell": {"a": 9.429, "b": 11.565, "c": 5.045, "beta": 90.95}, "sites": [["Li", "4e", 0, 0.1571, 0.25], ["Ta", "4e", 0, 0.6692, 0.25], ["Ta", "8f", 0.2406, 0.0868, 0.7463], ["O", "8f", 0.1167, 0.197, 0.6048], ["O", "8f", 0.1166, 0.3219, 0.0754], ["O", "8f", 0.1325, 0.4365, 0.5817], ["O", "8f", 0.1461, 0.0491, 0.0639]], "relaxed_in": "r²SCAN", "starting_structure": "a calculated one from the Materials Project"}, "values": {"host_band_gap_eV": 4.94, "stable_charges": null, "transition_levels": [{"charges": "+4/+3", "above_valence_band_eV": null, "below_conduction_band_eV": null}, {"charges": "+3/+2", "above_valence_band_eV": null, "below_conduction_band_eV": null}, {"charges": "+2/+1", "above_valence_band_eV": 1.07, "below_conduction_band_eV": 3.87}, {"charges": "+1/0", "above_valence_band_eV": 1.81, "below_conduction_band_eV": 3.13}, {"charges": "0/-2", "above_valence_band_eV": 2.35, "below_conduction_band_eV": 2.59}], "formation_energy_with_fermi_level_at_valence_band_top_eV": {"+4": null, "+3": -0.68, "+2": 0.1, "+1": 1.17, "0": 2.98, "-1": 5.97, "-2": 7.69}, "formation_energy_with_fermi_level_in_mid_gap_eV": 2.75, "growth_for_these_energies": {"favours_the_defect": "most", "chemical_potentials_from_elements_at_0_K_eV": {"O": -1.1}, "in_equilibrium_with": ["O₂ gas at 1000 K and 1 bar"]}, "opposite_growth": {"chemical_potentials_from_elements_at_0_K_eV": {"O": -4.19}, "in_equilibrium_with": ["solid LiTaO₃ from the Materials Project", "solid LiTa₄O₈ (structure by analogy)"], "adds_to_formation_energy_eV": 3.09}, "unpaired_electrons": {"+4": 0, "+3": 1, "+2": 0, "+1": 1, "0": 0, "-2": 0}, "capture_of_a_carrier": {"charge_before": 1, "captures": "electron", "zero_phonon_line_eV": 3.13, "relaxation_energy_eV": 1.44, "mean_phonon_energy_meV": null, "huang_rhys_factor": null, "classical_barrier_to_nonradiative_capture_eV": null, "emission_peak_if_radiative_eV": 1.69, "emission_width_at_300_K_eV": 0.79}}, "ground_state": {"method": "r²SCAN", "program": "our DFT code", "energy_above_hull_meV_per_atom": 0, "magnetic_order": "none"}, "notes_on_the_results": {"notes": ["Aligned by the mean electrostatic potential, HSE06's valence-band top lies 0.70 eV below r²SCAN's, and its conduction-band bottom 0.33 eV above r²SCAN's, whose gap is 3.91 eV with the supercell's settings. These values leave out spin–orbit coupling, which narrows the ground state's gap by 0.03 eV. Unless it is said below, a deep level stays put while those edges move, so its depth changes by that edge's shift.", "The formation energies and levels are from single points in our DFT code with r²SCAN, at the same k-point, on the structures that VASP relaxed: the perfect cell's and the defect's at charges of +4, +3, +2, +1, 0, −1 and −2, and also as the trapped hole distorts it. The elements' energies are our DFT code's too, as the chemical potentials are. The structures, the spins, the orbitals that decide which states count, the changes in the larger supercell and the relaxation that follows a capture are VASP's. So are r²SCAN's own gap and band edges above, and the energy by which the perfect crystal traps a carrier, which therefore compares only roughly with the energies here.", "With r²SCAN, VASP also relaxed the states that are stable or nearly so in a larger supercell, of 192 atoms whose images lie 13.7 Å apart, and corrected them likewise. That changed their energies by +0.20 eV at +3, +0.11 eV at +2, +0.03 eV at +1, +0.01 eV at 0, −0.09 eV at −1, −0.06 eV at −1 with the hole trapped and −0.16 eV at −2. The results include those changes, while the structures, the relaxation that follows a capture and the energy of any state that wasn't run there are the first cell's. Counting from the valence-band top, the first cell alone gave (+4/+3) at 0.08 eV; (+3/+2) at 0.87 eV; (+2/+1) at 1.15 eV; (+1/0) at 1.83 eV; (0/−2) at 2.44 eV. Not all of that is settled. A still larger cell might move the formation energy by up to as much again, either way.", "Not every state passed its checks in the larger supercell: at a charge of +4, a filled level lies too near an empty one there to be sure that it holds its electrons. So that cell gives no settled energy at a charge of +4. Any figure for that charge is only rough, and takes its change from the nearest states that passed, as +0.20 eV at +4. That leaves the list of stable charges and the level (+4/+3) unsettled.", "The level (0/−2) takes more than one electron at once (negative U), and there the charge −1 lies 0.63 eV higher.", "At a charge of −2, it has 3 Ta at 2.03 to 2.13 Å and 3 O at 2.25 to 2.42 Å, and 2 O atoms have moved 0.8 Å away from it. At a charge of 0, it has 1 O at 1.47 Å. At a charge of +1, with one unpaired electron and 85% of the atoms' spin on two O, it has 1 O at 1.35 Å. At a charge of +2, it has 2 O at 1.43 to 1.48 Å, and one Li atom has moved 0.9 Å away from it. At a charge of +3, with one unpaired electron and 41% of the atoms' spin on one O, it has 2 O at 1.39 Å, and one Li atom has moved 1.0 Å away from it.", "From its element at 0 K, whatever else that would form, it costs 1.10 eV less.", "At a charge of +1 the defect can capture an electron from the conduction-band bottom, which frees 3.13 eV. The atoms then rearrange, by 19.5 amu^½ Å in mass-weighted distance, and give 1.44 eV to phonons, so the emission peaks at 1.69 eV. Of that relaxation, 0.33 eV is the correction for the cell's size, mostly for the ions' polarisation beyond it. The motion and its forces are only those within the cell. An atom moves by 1.5 Å or more, so that distance is too long if a like site lies nearer. By the forces that set off that motion, the phonons' mean energy is 69 meV, and so the Huang–Rhys factor is 21. That makes the band 0.74 eV wide at half its height in the cold, and 0.79 eV at 300 K. The two states' parabolas cross 0.50 eV up, which is the classical barrier to capture without light. Any error in HSE06's gap passes into these energies. One pair of parabolas doesn't describe so long a move, so the phonons' energy, the Huang–Rhys factor and the barrier can't be trusted. The electron is taken from its band's edge, though by this method it first traps itself in this crystal, by perhaps 0.16 eV, which would lower the zero-phonon line by as much. In our tests in GaN, this method's emission peaks were 0.15 to 0.9 eV too low.", "This method gives each carrier all of its band edge's move from r²SCAN to HSE06, or none of it, though a carrier may really take a part. Carriers that several atoms near the defect share, or that spread widely only in the larger supercell, are given none, which may leave the calculated state too low at a charge of +4, +3 and −1. So the energy at a charge of +4 turns on that, and isn't settled. That leaves the list of stable charges and the levels (+4/+3) and (+3/+2) unsettled.", "These numbers aren't settled, and are only for information. The charges that came out stable are +4, +3, +2, +1, 0 and −2. With the Fermi level at the valence-band top, the formation energy came out at −0.75 eV at a charge of +4. Counted from the valence-band top, the runs put the level (+4/+3) at 0.08 eV and the level (+3/+2) at 0.78 eV.", "O₂ is taken as no richer than at 1000 K and 1 bar, and all else is at 0 K. With the Fermi level less than 0.23 eV above the valence-band top, or less than 1.10 eV below the conduction-band bottom, its energy is below zero, so it would form until it had pushed the Fermi level back.", "By this method, the last hole at a charge of +4 and +3 is bound hardly more deeply, if at all, than one that traps itself in the perfect crystal, which gains 0.77 eV with its self-interaction avoided. So it may belong or pass to the host, and those charges may not be stable. Its structure at a charge of +4 isn't described here, and may differ by bonds that are broken or made. Each charge's spin was chosen at a k-point that splits degenerate levels, and in PBEsol unless another came close there, so a higher one may be the true one. Only its likeliest places were calculated, so a lower one may have been missed. Only the nearest neighbours are listed, so longer bonds may be left out. In such a compound of Ta, HSE06's gap may be too wide as well as too narrow, and the levels' depths err with it. The edges' error also passes into the formation energies of charged states, and of those with a shallow or localised carrier."]}, "run_times": {"this_property": ["Our DFT code, r²SCAN single point, 10 runs: from 7 s (24 atoms, 36 k-points) to 71 s (96 atoms, 1 k-point) on 4 vCPUs, summing to 5.6 min.", "Our DFT code, HSE06 single point with band energies (24 atoms, 24 k-points, bands at 6 k-points): 64 s on 16 vCPUs (AMD EPYC).", "Our DFT code, r²SCAN single point with band energies (24 atoms, 90 k-points, bands at 4 k-points): 7 s on 16 vCPUs (AMD EPYC).", "Our DFT code, r²SCAN single point with band energies (24 atoms, 90 k-points, bands at 14 k-points): 32 s on 4 vCPUs (Intel Xeon).", "Our DFT code, r²SCAN DFPT Γ-point phonons, permittivity and Born charges with their ground state (24 atoms, 36 k-points, further k-points of its own for the field's response): 52 s on 16 vCPUs (AMD EPYC).", "pydefect, finite-size charge corrections, 73 runs: 2 to 6 s each on 4 vCPUs, summing to 3.4 min.", "Its runs, timed or not, include those on the perfect crystal, and any on an element, but not those behind its hull of competing phases."]}}